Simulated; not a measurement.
{"material": "amorphous Al₀.₈Ge₀.₂O₁.₁₆N₀.₂₉ on GaN", "family": "amorphous insulators on GaN and silicon carbide", "design": {"channel": "GaN", "host": "Al", "guest": "Ge", "share": 0.2, "nitrogen": 0.2}, "what": "one periodic stack of amorphous Al₀.₈Ge₀.₂O₁.₁₆N₀.₂₉ and GaN(0001), with two interfaces", "formula": "Al44Ga120Ge11H18N138O70", "method": "Quenched from the melt with the learned potential PET-MAD, and partly relaxed in r²SCAN with the channel's inner planes held. The barriers use this stack's line-up, HSE06 edges for the channel, and dielectric-dependent PBE0 edges for the vibrating glass. The channel is two mirrored halves, whose backs are capped with hydrogen and face each other across a gap.", "check_against_measurements": {"summary": "Barriers for holes were compared with 18 photoemission values from three groups, mostly of simple oxides on GaN. A change of insulator within one group's values was 0.63 eV off, against 1.03 eV for predicting no change, but among the metal oxides alone it was hardly better than predicting no change. Barriers for electrons failed the same check (1.6 eV off, no better than no change), and oxynitrides, the interface's own dipole and the other properties are unchecked.", "properties": {"barrier for holes": {"bar": "missed, with an error in a change of 0.63 eV, where 0.5 was allowed and predicting no change gives 1.03", "least_change_taken_as_resolved": "0.65 eV"}}, "failed": {"barrier for electrons": "an error in a change of 1.63 eV, against a bar of 0.50 and 1.60 for predicting no change"}}, "known_limit": "Against 12 measured cases on GaN and SiC, ten of this method's conduction edges were within about 0.8 eV, as often high as low. MgO's was about 3 eV too low, and that of an oxide of Al and Ti 1.5 eV too high. So a change in the barrier for electrons between insulators was no better than predicting none.", "caveats": ["By our own rule, a cell is partly crystallised if its cations' strongest Bragg peak is over half a perfect crystal's. Glassy ones have 0.15 to 0.4 of it, and some lie between.", "The hybrid's gaps of these glasses can miss those of real films by about 2 eV either way. Silica's is 9.9 eV against a measured 8.9 (Afanas'ev and Stesmans, 2000), and MgO's barriers on GaN are 2.3 eV for holes and 0.1 for electrons, against a measured 1.2 and 2.8 (Supardan and colleagues, 2019)."], "against_photoemission": "This very pair wasn't compared. In the check's Al₂O₃ on GaN, the insulator's conduction edge over the channel's valence edge is 0.13 eV above the median of 3 series of measurements (whose values span 0.8 eV), and the barrier for holes is within 0.1 eV of the median of 2 series of measurements (whose values span 0.8 eV). Nitrogen moves the valence edge, and this design may miss by another amount.", "quench_ps": 13.8, "partly_crystallised": false, "strongest_bragg_peak_of_the_cations": 0.162, "barriers_ev": {"electrons": 2.351, "holes": 0.101}, "r2scan_gap_at_one_k_point_ev": 0.331, "largest_force_left_ev_angstrom": 0.047, "structure_from_learned_potential": {"lattice_angstrom": [[9.567, 5.524, 0.0], [-9.567, 5.524, 0.0], [0.0, 0.0, 47.594]], "sites_fractional": [["Ga", 0.0018, 0.5039, 0.5891], ["Ga", 0.1678, 0.8363, 0.5902], ["Ga", 0.0009, 0.0027, 0.5959], ["Ga", 0.1668, 0.335, 0.5893], ["Ga", 0.3299, 0.6633, 0.5876], ["Ga", 0.3334, 0.1625, 0.5905], ["Ga", 0.5037, 0.4947, 0.5873], ["Ga", 0.6647, 0.8279, 0.5863], ["Ga", 0.4968, 0.9955, 0.587], ["Ga", 0.6662, 0.3297, 0.5874], ["Ga", 0.8338, 0.6661, 0.5878], ["Ga", 0.8333, 0.1664, 0.5869], ["N", 0.1671, 0.6689, 0.5752], ["N", 0.3323, 0.9988, 0.5751], ["N", 0.1645, 0.1645, 0.5786], ["N", 0.336, 0.4982, 0.5764], ["N", 0.4981, 0.8288, 0.5748], ["N", 0.4977, 0.326, 0.5748], ["N", 0.6672, 0.6632, 0.5745], ["N", 0.8359, 0.9976, 0.5776], ["N", 0.6655, 0.1629, 0.5748], ["N", 0.8328, 0.4977, 0.5759], ["N", 0.9999, 0.8392, 0.5774], ["N", 0.9997, 0.3357, 0.5755], ["Ga", 0.1666, 0.6676, 0.5346], ["Ga", 0.3325, 0.9999, 0.5346], ["Ga", 0.1658, 0.1652, 0.5362], ["Ga", 0.3335, 0.4995, 0.5347], ["Ga", 0.4994, 0.8327, 0.534], ["Ga", 0.499, 0.3314, 0.5343], ["Ga", 0.6669, 0.6658, 0.5339], ["Ga", 0.8354, 0.9997, 0.5353], ["Ga", 0.6664, 0.1662, 0.534], ["Ga", 0.8337, 0.4998, 0.5346], ["Ga", 0.0008, 0.8357, 0.5358], ["Ga", 0.0004, 0.3345, 0.5346], ["N", 0.0, 0.5, 0.5215], ["N", 0.1667, 0.8333, 0.5215], ["N", 0.0, 0.0, 0.5215], ["N", 0.1667, 0.3333, 0.5215], ["N", 0.3333, 0.6667, 0.5215], ["N", 0.3333, 0.1667, 0.5215], ["N", 0.5, 0.5, 0.5215], ["N", 0.6667, 0.8333, 0.5215], ["N", 0.5, 0.0, 0.5215], ["N", 0.6667, 0.3333, 0.5215], ["N", 0.8333, 0.6667, 0.5215], ["N", 0.8333, 0.1667, 0.5215], ["Ga", 0.0, 0.5, 0.4804], ["Ga", 0.1667, 0.8333, 0.4804], ["Ga", 0.0, 0.0, 0.4804], ["Ga", 0.1667, 0.3333, 0.4804], ["Ga", 0.3333, 0.6667, 0.4804], ["Ga", 0.3333, 0.1667, 0.4804], ["Ga", 0.5, 0.5, 0.4804], ["Ga", 0.6667, 0.8333, 0.4804], ["Ga", 0.5, 0.0, 0.4804], ["Ga", 0.6667, 0.3333, 0.4804], ["Ga", 0.8333, 0.6667, 0.4804], ["Ga", 0.8333, 0.1667, 0.4804], ["N", 0.1667, 0.6667, 0.4669], ["N", 0.3333, 1.0, 0.4669], ["N", 0.1667, 0.1667, 0.4669], ["N", 0.3333, 0.5, 0.4669], ["N", 0.5, 0.8333, 0.4669], ["N", 0.5, 0.3333, 0.4669], ["N", 0.6667, 0.6667, 0.4669], ["N", 0.8333, 1.0, 0.4669], ["N", 0.6667, 0.1667, 0.4669], ["N", 0.8333, 0.5, 0.4669], ["N", 0.0, 0.8333, 0.4669], ["N", 1.0, 0.3333, 0.4669], ["Ga", 0.1667, 0.6667, 0.4258], ["Ga", 0.3333, 1.0, 0.4258], ["Ga", 0.1667, 0.1667, 0.4258], ["Ga", 0.3333, 0.5, 0.4258], ["Ga", 0.5, 0.8333, 0.4258], ["Ga", 0.5, 0.3333, 0.4258], ["Ga", 0.6667, 0.6667, 0.4258], ["Ga", 0.8333, 1.0, 0.4258], ["Ga", 0.6667, 0.1667, 0.4258], ["Ga", 0.8333, 0.5, 0.4258], ["Ga", 0.0, 0.8333, 0.4258], ["Ga", 1.0, 0.3333, 0.4258], ["N", 0.0, 0.5, 0.4124], ["N", 0.1667, 0.8333, 0.4124], ["N", 0.0, 0.0, 0.4124], ["N", 0.1667, 0.3333, 0.4124], ["N", 0.3333, 0.6667, 0.4124], ["N", 0.3333, 0.1667, 0.4124], ["N", 0.5, 0.5, 0.4124], ["N", 0.6667, 0.8333, 0.4124], ["N", 0.5, 0.0, 0.4124], ["N", 0.6667, 0.3333, 0.4124], ["N", 0.8333, 0.6667, 0.4124], ["N", 0.8333, 0.1667, 0.4124], ["Ga", 0.0, 0.5, 0.3712], ["Ga", 0.1667, 0.8333, 0.3712], ["Ga", 0.0, 0.0, 0.3712], ["Ga", 0.1667, 0.3333, 0.3712], ["Ga", 0.3333, 0.6667, 0.3712], ["Ga", 0.3333, 0.1667, 0.3712], ["Ga", 0.5, 0.5, 0.3712], ["Ga", 0.6667, 0.8333, 0.3712], ["Ga", 0.5, 0.0, 0.3712], ["Ga", 0.6667, 0.3333, 0.3712], ["Ga", 0.8333, 0.6667, 0.3712], ["Ga", 0.8333, 0.1667, 0.3712], ["N", 0.1667, 0.6667, 0.3578], ["N", 0.3333, 1.0, 0.3578], ["N", 0.1667, 0.1667, 0.3578], ["N", 0.3333, 0.5, 0.3578], ["N", 0.5, 0.8333, 0.3578], ["N", 0.5, 0.3333, 0.3578], ["N", 0.6667, 0.6667, 0.3578], ["N", 0.8333, 1.0, 0.3578], ["N", 0.6667, 0.1667, 0.3578], ["N", 0.8333, 0.5, 0.3578], ["N", 0.0, 0.8333, 0.3578], ["N", 1.0, 0.3333, 0.3578], ["H", 0.3333, 1.0, 0.3364], ["H", 0.1667, 0.1667, 0.3364], ["H", 0.3333, 0.5, 0.3364], ["H", 0.5, 0.8333, 0.3364], ["H", 0.6667, 0.6667, 0.3364], ["H", 0.6667, 0.1667, 0.3364], ["H", 0.8333, 0.5, 0.3364], ["H", 0.0, 0.8333, 0.3364], ["H", 1.0, 0.3333, 0.3364], ["Ga", 0.9961, 0.497, 0.9994], ["Ga", 0.1686, 0.8445, 0.9978], ["Ga", 0.0092, 0.0102, 0.0007], ["Ga", 0.167, 0.343, 0.9981], ["Ga", 0.3355, 0.6774, 0.0007], ["Ga", 0.3403, 0.1775, 0.002], ["Ga", 0.4998, 0.5048, 0.002], ["Ga", 0.6649, 0.8338, 0.0013], ["Ga", 0.5014, 0.0038, 0.9974], ["Ga", 0.6663, 0.3424, 0.0019], ["Ga", 0.8385, 0.6761, 0.0003], ["Ga", 0.8334, 0.1658, 0.0009], ["N", 0.1633, 0.6708, 0.0116], ["N", 0.3385, 0.0065, 0.0128], ["N", 0.173, 0.1799, 0.0138], ["N", 0.3315, 0.5072, 0.0129], ["N", 0.5025, 0.8417, 0.014], ["N", 0.5023, 0.3412, 0.0154], ["N", 0.6693, 0.6689, 0.0141], ["N", 0.8356, 0.9995, 0.0136], ["N", 0.6671, 0.1713, 0.0117], ["N", 0.8364, 0.5079, 0.0135], ["N", 0.0046, 0.842, 0.0137], ["N", 0.9986, 0.3332, 0.0138], ["Ga", 0.1658, 0.6674, 0.0537], ["Ga", 0.3342, 0.0001, 0.0541], ["Ga", 0.1675, 0.169, 0.0547], ["Ga", 0.3322, 0.5003, 0.0545], ["Ga", 0.5004, 0.8348, 0.0548], ["Ga", 0.5001, 0.3341, 0.0557], ["Ga", 0.6675, 0.6668, 0.055], ["Ga", 0.834, 0.9996, 0.0548], ["Ga", 0.6661, 0.1663, 0.0541], ["Ga", 0.8344, 0.5015, 0.0547], ["Ga", 0.0012, 0.8346, 0.0546], ["Ga", 0.0004, 0.3334, 0.0546], ["N", 0.0, 0.5, 0.068], ["N", 0.1667, 0.8333, 0.068], ["N", 0.0, 0.0, 0.068], ["N", 0.1667, 0.3333, 0.068], ["N", 0.3333, 0.6667, 0.068], ["N", 0.3333, 0.1667, 0.068], ["N", 0.5, 0.5, 0.068], ["N", 0.6667, 0.8333, 0.068], ["N", 0.5, 0.0, 0.068], ["N", 0.6667, 0.3333, 0.068], ["N", 0.8333, 0.6667, 0.068], ["N", 0.8333, 0.1667, 0.068], ["Ga", 0.0, 0.5, 0.1091], ["Ga", 0.1667, 0.8333, 0.1091], ["Ga", 0.0, 0.0, 0.1091], ["Ga", 0.1667, 0.3333, 0.1091], ["Ga", 0.3333, 0.6667, 0.1091], ["Ga", 0.3333, 0.1667, 0.1091], ["Ga", 0.5, 0.5, 0.1091], ["Ga", 0.6667, 0.8333, 0.1091], ["Ga", 0.5, 0.0, 0.1091], ["Ga", 0.6667, 0.3333, 0.1091], ["Ga", 0.8333, 0.6667, 0.1091], ["Ga", 0.8333, 0.1667, 0.1091], ["N", 0.1667, 0.6667, 0.1226], ["N", 0.3333, 1.0, 0.1226], ["N", 0.1667, 0.1667, 0.1226], ["N", 0.3333, 0.5, 0.1226], ["N", 0.5, 0.8333, 0.1226], ["N", 0.5, 0.3333, 0.1226], ["N", 0.6667, 0.6667, 0.1226], ["N", 0.8333, 1.0, 0.1226], ["N", 0.6667, 0.1667, 0.1226], ["N", 0.8333, 0.5, 0.1226], ["N", 0.0, 0.8333, 0.1226], ["N", 1.0, 0.3333, 0.1226], ["Ga", 0.1667, 0.6667, 0.1637], ["Ga", 0.3333, 1.0, 0.1637], ["Ga", 0.1667, 0.1667, 0.1637], ["Ga", 0.3333, 0.5, 0.1637], ["Ga", 0.5, 0.8333, 0.1637], ["Ga", 0.5, 0.3333, 0.1637], ["Ga", 0.6667, 0.6667, 0.1637], ["Ga", 0.8333, 1.0, 0.1637], ["Ga", 0.6667, 0.1667, 0.1637], ["Ga", 0.8333, 0.5, 0.1637], ["Ga", 0.0, 0.8333, 0.1637], ["Ga", 1.0, 0.3333, 0.1637], ["N", 0.0, 0.5, 0.1772], ["N", 0.1667, 0.8333, 0.1772], ["N", 0.0, 0.0, 0.1772], ["N", 0.1667, 0.3333, 0.1772], ["N", 0.3333, 0.6667, 0.1772], ["N", 0.3333, 0.1667, 0.1772], ["N", 0.5, 0.5, 0.1772], ["N", 0.6667, 0.8333, 0.1772], ["N", 0.5, 0.0, 0.1772], ["N", 0.6667, 0.3333, 0.1772], ["N", 0.8333, 0.6667, 0.1772], ["N", 0.8333, 0.1667, 0.1772], ["Ga", 0.0, 0.5, 0.2183], ["Ga", 0.1667, 0.8333, 0.2183], ["Ga", 0.0, 0.0, 0.2183], ["Ga", 0.1667, 0.3333, 0.2183], ["Ga", 0.3333, 0.6667, 0.2183], ["Ga", 0.3333, 0.1667, 0.2183], ["Ga", 0.5, 0.5, 0.2183], ["Ga", 0.6667, 0.8333, 0.2183], ["Ga", 0.5, 0.0, 0.2183], ["Ga", 0.6667, 0.3333, 0.2183], ["Ga", 0.8333, 0.6667, 0.2183], ["Ga", 0.8333, 0.1667, 0.2183], ["N", 0.1667, 0.6667, 0.2317], ["N", 0.3333, 1.0, 0.2317], ["N", 0.1667, 0.1667, 0.2317], ["N", 0.3333, 0.5, 0.2317], ["N", 0.5, 0.8333, 0.2317], ["N", 0.5, 0.3333, 0.2317], ["N", 0.6667, 0.6667, 0.2317], ["N", 0.8333, 1.0, 0.2317], ["N", 0.6667, 0.1667, 0.2317], ["N", 0.8333, 0.5, 0.2317], ["N", 0.0, 0.8333, 0.2317], ["N", 1.0, 0.3333, 0.2317], ["H", 0.3333, 1.0, 0.2532], ["H", 0.1667, 0.1667, 0.2532], ["H", 0.3333, 0.5, 0.2532], ["H", 0.5, 0.8333, 0.2532], ["H", 0.6667, 0.6667, 0.2532], ["H", 0.6667, 0.1667, 0.2532], ["H", 0.8333, 0.5, 0.2532], ["H", 0.0, 0.8333, 0.2532], ["H", 1.0, 0.3333, 0.2532], ["O", 0.7389, 0.6009, 0.8712], ["Al", 0.2403, 0.4792, 0.7664], ["Al", 0.3152, 0.0902, 0.8312], ["N", 0.9746, 0.9085, 0.7113], ["N", 0.7202, 0.6022, 0.7179], ["Al", 0.5979, 0.6063, 0.7452], ["Al", 0.3675, 0.2645, 0.8872], ["Al", 0.7967, 0.5974, 0.7858], ["O", 0.0254, 0.0397, 0.7581], ["O", 0.6539, 0.294, 0.6273], ["N", 0.5785, 0.8297, 0.8151], ["O", 0.1709, 0.075, 0.8115], ["O", 0.8904, 0.212, 0.8654], ["Ge", 0.3265, 0.9868, 0.6439], ["N", 0.2466, 0.1075, 0.9103], ["Al", 0.7104, 0.4582, 0.8937], ["O", 0.454, 0.457, 0.7252], ["Al", 0.0553, 0.2191, 0.8798], ["Al", 0.8896, 0.6715, 0.8473], ["O", 0.2216, 0.5004, 0.7292], ["O", 0.9736, 0.4064, 0.8286], ["N", 0.1937, 0.8919, 0.7514], ["Al", 0.6661, 0.1473, 0.6405], ["O", 0.0515, 0.8023, 0.9034], ["Al", 0.6775, 0.073, 0.9397], ["Al", 0.8655, 0.8806, 0.7486], ["O", 0.0607, 0.0629, 0.9625], ["O", 0.1744, 0.2854, 0.6987], ["O", 0.8811, 0.0949, 0.6795], ["Al", 0.1078, 0.1595, 0.7871], ["O", 0.0726, 0.4441, 0.7762], ["O", 0.3232, 0.5449, 0.9225], ["Al", 0.9805, 0.2051, 0.6456], ["N", 0.1483, 0.7124, 0.7914], ["O", 0.6325, 0.5857, 0.7818], ["Al", 0.9725, 0.4498, 0.7465], ["O", 0.8627, 0.7154, 0.9611], ["O", 0.2852, 0.1535, 0.7255], ["O", 0.6469, 0.0289, 0.721], ["Ge", 0.2958, 0.8894, 0.7846], ["O", 0.71, 0.1397, 0.814], ["Al", 0.9645, 0.4452, 0.8648], ["Al", 0.2925, 0.5081, 0.8861], ["Al", 0.8741, 0.7218, 0.697], ["O", 0.4062, 0.8124, 0.7191], ["O", 0.706, 0.0241, 0.9059], ["O", 0.5433, 0.3411, 0.678], ["O", 0.2015, 0.5691, 0.6813], ["O", 0.3649, 0.9756, 0.6788], ["O", 0.8269, 0.1203, 0.9624], ["O", 0.328, 0.6613, 0.6282], ["Al", 0.5027, 0.9599, 0.6935], ["O", 0.8228, 0.1677, 0.6262], ["O", 0.006, 0.3526, 0.6656], ["O", 0.0828, 0.6248, 0.7294], ["N", 0.5293, 0.3792, 0.9076], ["O", 0.7857, 0.3668, 0.8766], ["O", 0.3552, 0.702, 0.9616], ["O", 0.6937, 0.8327, 0.8715], ["Al", 0.5508, 0.876, 0.7436], ["O", 0.5447, 0.8522, 0.6733], ["Al", 0.1406, 0.4918, 0.9335], ["O", 0.1272, 0.6529, 0.9328], ["N", 0.4988, 0.9799, 0.6274], ["Al", 0.2114, 0.0565, 0.9468], ["O", 0.9575, 0.4489, 0.9617], ["O", 0.3138, 0.839, 0.9057], ["O", 0.9822, 0.1822, 0.9128], ["N", 0.3599, 0.1608, 0.6305], ["Al", 0.8786, 0.2139, 0.8257], ["O", 0.4147, 0.6075, 0.7703], ["O", 0.24, 0.9551, 0.8619], ["N", 0.9769, 0.1367, 0.8125], ["O", 0.0306, 0.552, 0.6276], ["O", 0.9231, 0.8235, 0.8315], ["Ge", 0.5741, 0.4965, 0.6957], ["Al", 0.7573, 0.7706, 0.9419], ["Al", 0.5576, 0.9869, 0.8069], ["Ge", 0.0944, 0.3859, 0.6995], ["O", 0.9932, 0.048, 0.6372], ["O", 0.8724, 0.8997, 0.9208], ["Al", 0.1307, 0.6845, 0.8937], ["Ge", 0.5135, 0.3201, 0.6421], ["O", 0.139, 0.3533, 0.6269], ["Al", 0.9986, 0.0019, 0.8313], ["O", 0.1272, 0.3465, 0.9586], ["O", 0.846, 0.5443, 0.9211], ["O", 0.7295, 0.2421, 0.9255], ["N", 0.3988, 0.0116, 0.8113], ["N", 0.0087, 0.0339, 0.8704], ["Al", 0.3109, 0.826, 0.9438], ["O", 0.5475, 0.5872, 0.6692], ["O", 0.6555, 0.3734, 0.9637], ["O", 0.5465, 0.1065, 0.8784], ["O", 0.8376, 0.6692, 0.6266], ["O", 0.2403, 0.3316, 0.8799], ["O", 0.9026, 0.7609, 0.7664], ["O", 0.3618, 0.2012, 0.9628], ["Al", 0.9974, 0.529, 0.8016], ["O", 0.6102, 0.6655, 0.9201], ["O", 0.457, 0.6105, 0.8681], ["O", 0.013, 0.6308, 0.8636], ["Al", 0.5377, 0.786, 0.8511], ["Al", 0.5731, 0.7175, 0.7885], ["O", 0.6368, 0.7904, 0.9634], ["Al", 0.2446, 0.6614, 0.7141], ["O", 0.8553, 0.5651, 0.8177], ["Al", 0.0023, 0.7208, 0.938], ["O", 0.4063, 0.8254, 0.857], ["O", 0.9688, 0.6668, 0.6777], ["Al", 0.1462, 0.5062, 0.6459], ["N", 0.1639, 0.8508, 0.6297], ["Al", 0.2811, 0.3069, 0.7284], ["Al", 0.8031, 0.4017, 0.9435], ["O", 0.6625, 0.1448, 0.6771], ["Al", 0.7268, 0.1873, 0.888], ["O", 0.2244, 0.3092, 0.7648], ["Al", 0.6848, 0.6722, 0.6446], ["O", 0.4766, 0.9179, 0.7713], ["Ge", 0.7944, 0.1616, 0.7019], ["N", 0.8902, 0.5226, 0.7675], ["N", 0.1797, 0.8768, 0.9581], ["O", 0.5584, 0.4802, 0.624], ["Al", 0.8292, 0.972, 0.893], ["O", 0.5055, 0.9857, 0.9567], ["Ge", 0.4899, 0.8109, 0.6399], ["Al", 0.6234, 0.6566, 0.8837], ["N", 0.1171, 0.4984, 0.8903], ["Ge", 0.3947, 0.951, 0.8758], ["Ge", 0.138, 0.9997, 0.7339], ["Al", 0.4719, 0.6363, 0.9451], ["O", 0.8108, 0.7937, 0.6689], ["Ge", 0.048, 0.7135, 0.7604], ["Al", 0.0017, 0.6901, 0.6428], ["N", 0.6689, 0.806, 0.7518], ["O", 0.6221, 0.7765, 0.6246], ["Ge", 0.1198, 0.9755, 0.8883], ["N", 0.9268, 0.3116, 0.72], ["Al", 0.502, 0.3587, 0.9456], ["Al", 0.9312, 0.9672, 0.6749], ["O", 0.3893, 0.2323, 0.8527], ["O", 0.4804, 0.4944, 0.963], ["Al", 0.9984, 0.1702, 0.9477]]}, "structure_after_r2scan": {"lattice_angstrom": [[9.567, 5.524, 0.0], [-9.567, 5.524, 0.0], [0.0, 0.0, 47.594]], "sites_fractional": [["Ga", 0.0002, 0.5014, 0.5894], ["Ga", 0.1659, 0.8334, 0.5907], ["Ga", 0.9995, 0.0, 0.5965], ["Ga", 0.1652, 0.3323, 0.5897], ["Ga", 0.3287, 0.661, 0.5881], ["Ga", 0.3319, 0.1597, 0.5908], ["Ga", 0.5024, 0.4923, 0.5875], ["Ga", 0.6636, 0.8256, 0.5868], ["Ga", 0.4956, 0.9933, 0.5874], ["Ga", 0.665, 0.3276, 0.5879], ["Ga", 0.8321, 0.6639, 0.5882], ["Ga", 0.832, 0.1641, 0.5872], ["N", 0.166, 0.6664, 0.5753], ["N", 0.3308, 0.996, 0.5752], ["N", 0.1635, 0.1624, 0.5786], ["N", 0.3348, 0.4959, 0.5764], ["N", 0.4971, 0.8268, 0.5749], ["N", 0.4968, 0.3237, 0.5748], ["N", 0.6658, 0.6611, 0.5745], ["N", 0.8343, 0.9954, 0.5775], ["N", 0.6643, 0.1611, 0.5749], ["N", 0.8315, 0.4956, 0.576], ["N", 0.9985, 0.8365, 0.5774], ["N", 0.9983, 0.3335, 0.5755], ["Ga", 0.1666, 0.6675, 0.5348], ["Ga", 0.3324, 0.9996, 0.5348], ["Ga", 0.1656, 0.1649, 0.5364], ["Ga", 0.3334, 0.4993, 0.535], ["Ga", 0.4993, 0.8325, 0.5342], ["Ga", 0.499, 0.3312, 0.5344], ["Ga", 0.6669, 0.6657, 0.5341], ["Ga", 0.8353, 0.9993, 0.5356], ["Ga", 0.6663, 0.166, 0.5342], ["Ga", 0.8335, 0.4996, 0.5348], ["Ga", 0.0005, 0.8355, 0.5361], ["Ga", 0.0002, 0.3343, 0.5348], ["N", 0.0, 0.5, 0.5215], ["N", 0.1667, 0.8333, 0.5215], ["N", 0.0, 0.0, 0.5215], ["N", 0.1667, 0.3333, 0.5215], ["N", 0.3333, 0.6667, 0.5215], ["N", 0.3333, 0.1667, 0.5215], ["N", 0.5, 0.5, 0.5215], ["N", 0.6667, 0.8333, 0.5215], ["N", 0.5, 0.0, 0.5215], ["N", 0.6667, 0.3333, 0.5215], ["N", 0.8333, 0.6667, 0.5215], ["N", 0.8333, 0.1667, 0.5215], ["Ga", 0.0, 0.5, 0.4804], ["Ga", 0.1667, 0.8333, 0.4804], ["Ga", 0.0, 0.0, 0.4804], ["Ga", 0.1667, 0.3333, 0.4804], ["Ga", 0.3333, 0.6667, 0.4804], ["Ga", 0.3333, 0.1667, 0.4804], ["Ga", 0.5, 0.5, 0.4804], ["Ga", 0.6667, 0.8333, 0.4804], ["Ga", 0.5, 0.0, 0.4804], ["Ga", 0.6667, 0.3333, 0.4804], ["Ga", 0.8333, 0.6667, 0.4804], ["Ga", 0.8333, 0.1667, 0.4804], ["N", 0.1667, 0.6667, 0.4669], ["N", 0.3333, 1.0, 0.4669], ["N", 0.1667, 0.1667, 0.4669], ["N", 0.3333, 0.5, 0.4669], ["N", 0.5, 0.8333, 0.4669], ["N", 0.5, 0.3333, 0.4669], ["N", 0.6667, 0.6667, 0.4669], ["N", 0.8333, 1.0, 0.4669], ["N", 0.6667, 0.1667, 0.4669], ["N", 0.8333, 0.5, 0.4669], ["N", 0.0, 0.8333, 0.4669], ["N", 1.0, 0.3333, 0.4669], ["Ga", 0.1667, 0.6667, 0.4258], ["Ga", 0.3333, 1.0, 0.4258], ["Ga", 0.1667, 0.1667, 0.4258], ["Ga", 0.3333, 0.5, 0.4258], ["Ga", 0.5, 0.8333, 0.4258], ["Ga", 0.5, 0.3333, 0.4258], ["Ga", 0.6667, 0.6667, 0.4258], ["Ga", 0.8333, 1.0, 0.4258], ["Ga", 0.6667, 0.1667, 0.4258], ["Ga", 0.8333, 0.5, 0.4258], ["Ga", 0.0, 0.8333, 0.4258], ["Ga", 1.0, 0.3333, 0.4258], ["N", 0.0, 0.5, 0.4124], ["N", 0.1667, 0.8333, 0.4124], ["N", 0.0, 0.0, 0.4124], ["N", 0.1667, 0.3333, 0.4124], ["N", 0.3333, 0.6667, 0.4124], ["N", 0.3333, 0.1667, 0.4124], ["N", 0.5, 0.5, 0.4124], ["N", 0.6667, 0.8333, 0.4124], ["N", 0.5, 0.0, 0.4124], ["N", 0.6667, 0.3333, 0.4124], ["N", 0.8333, 0.6667, 0.4124], ["N", 0.8333, 0.1667, 0.4124], ["Ga", 0.0, 0.5, 0.3712], ["Ga", 0.1667, 0.8333, 0.3712], ["Ga", 0.0, 0.0, 0.3712], ["Ga", 0.1667, 0.3333, 0.3712], ["Ga", 0.3333, 0.6667, 0.3712], ["Ga", 0.3333, 0.1667, 0.3712], ["Ga", 0.5, 0.5, 0.3712], ["Ga", 0.6667, 0.8333, 0.3712], ["Ga", 0.5, 0.0, 0.3712], ["Ga", 0.6667, 0.3333, 0.3712], ["Ga", 0.8333, 0.6667, 0.3712], ["Ga", 0.8333, 0.1667, 0.3712], ["N", 0.1667, 0.6667, 0.3578], ["N", 0.3333, 1.0, 0.3578], ["N", 0.1667, 0.1667, 0.3578], ["N", 0.3333, 0.5, 0.3578], ["N", 0.5, 0.8333, 0.3578], ["N", 0.5, 0.3333, 0.3578], ["N", 0.6667, 0.6667, 0.3578], ["N", 0.8333, 1.0, 0.3578], ["N", 0.6667, 0.1667, 0.3578], ["N", 0.8333, 0.5, 0.3578], ["N", 0.0, 0.8333, 0.3578], ["N", 1.0, 0.3333, 0.3578], ["H", 0.3333, 1.0, 0.3364], ["H", 0.1667, 0.1667, 0.3364], ["H", 0.3333, 0.5, 0.3364], ["H", 0.5, 0.8333, 0.3364], ["H", 0.6667, 0.6667, 0.3364], ["H", 0.6667, 0.1667, 0.3364], ["H", 0.8333, 0.5, 0.3364], ["H", 0.0, 0.8333, 0.3364], ["H", 1.0, 0.3333, 0.3364], ["Ga", 0.9915, 0.492, 0.0002], ["Ga", 0.1667, 0.8382, 0.9976], ["Ga", 0.0073, 0.0072, 0.0006], ["Ga", 0.1682, 0.343, 0.9999], ["Ga", 0.3349, 0.6746, 0.0003], ["Ga", 0.3381, 0.1729, 0.0015], ["Ga", 0.4987, 0.5015, 0.0015], ["Ga", 0.6623, 0.8306, 0.0008], ["Ga", 0.5059, 0.0037, 0.997], ["Ga", 0.6656, 0.34, 0.0017], ["Ga", 0.8362, 0.6728, 0.0004], ["Ga", 0.835, 0.1665, 0.0006], ["N", 0.1619, 0.6661, 0.0117], ["N", 0.3377, 0.0025, 0.0124], ["N", 0.1718, 0.1763, 0.014], ["N", 0.3338, 0.5074, 0.0135], ["N", 0.5009, 0.8384, 0.014], ["N", 0.4998, 0.3374, 0.0152], ["N", 0.6675, 0.6661, 0.0141], ["N", 0.8339, 0.9971, 0.0134], ["N", 0.6695, 0.1717, 0.0125], ["N", 0.833, 0.5063, 0.0142], ["N", 0.0034, 0.8394, 0.0135], ["N", 0.9986, 0.3313, 0.0148], ["Ga", 0.1657, 0.6667, 0.0535], ["Ga", 0.3344, 0.9997, 0.0536], ["Ga", 0.1675, 0.1684, 0.0546], ["Ga", 0.3329, 0.5008, 0.0545], ["Ga", 0.5001, 0.8345, 0.0545], ["Ga", 0.4998, 0.3338, 0.0554], ["Ga", 0.6672, 0.6665, 0.0547], ["Ga", 0.8335, 0.9992, 0.0544], ["Ga", 0.6665, 0.1665, 0.054], ["Ga", 0.8335, 0.5012, 0.0547], ["Ga", 0.0009, 0.8342, 0.0543], ["Ga", 0.9998, 0.3329, 0.055], ["N", 0.0, 0.5, 0.068], ["N", 0.1667, 0.8333, 0.068], ["N", 0.0, 0.0, 0.068], ["N", 0.1667, 0.3333, 0.068], ["N", 0.3333, 0.6667, 0.068], ["N", 0.3333, 0.1667, 0.068], ["N", 0.5, 0.5, 0.068], ["N", 0.6667, 0.8333, 0.068], ["N", 0.5, 0.0, 0.068], ["N", 0.6667, 0.3333, 0.068], ["N", 0.8333, 0.6667, 0.068], ["N", 0.8333, 0.1667, 0.068], ["Ga", 0.0, 0.5, 0.1091], ["Ga", 0.1667, 0.8333, 0.1091], ["Ga", 0.0, 0.0, 0.1091], ["Ga", 0.1667, 0.3333, 0.1091], ["Ga", 0.3333, 0.6667, 0.1091], ["Ga", 0.3333, 0.1667, 0.1091], ["Ga", 0.5, 0.5, 0.1091], ["Ga", 0.6667, 0.8333, 0.1091], ["Ga", 0.5, 0.0, 0.1091], ["Ga", 0.6667, 0.3333, 0.1091], ["Ga", 0.8333, 0.6667, 0.1091], ["Ga", 0.8333, 0.1667, 0.1091], ["N", 0.1667, 0.6667, 0.1226], ["N", 0.3333, 1.0, 0.1226], ["N", 0.1667, 0.1667, 0.1226], ["N", 0.3333, 0.5, 0.1226], ["N", 0.5, 0.8333, 0.1226], ["N", 0.5, 0.3333, 0.1226], ["N", 0.6667, 0.6667, 0.1226], ["N", 0.8333, 1.0, 0.1226], ["N", 0.6667, 0.1667, 0.1226], ["N", 0.8333, 0.5, 0.1226], ["N", 0.0, 0.8333, 0.1226], ["N", 1.0, 0.3333, 0.1226], ["Ga", 0.1667, 0.6667, 0.1637], ["Ga", 0.3333, 1.0, 0.1637], ["Ga", 0.1667, 0.1667, 0.1637], ["Ga", 0.3333, 0.5, 0.1637], ["Ga", 0.5, 0.8333, 0.1637], ["Ga", 0.5, 0.3333, 0.1637], ["Ga", 0.6667, 0.6667, 0.1637], ["Ga", 0.8333, 1.0, 0.1637], ["Ga", 0.6667, 0.1667, 0.1637], ["Ga", 0.8333, 0.5, 0.1637], ["Ga", 0.0, 0.8333, 0.1637], ["Ga", 1.0, 0.3333, 0.1637], ["N", 0.0, 0.5, 0.1772], ["N", 0.1667, 0.8333, 0.1772], ["N", 0.0, 0.0, 0.1772], ["N", 0.1667, 0.3333, 0.1772], ["N", 0.3333, 0.6667, 0.1772], ["N", 0.3333, 0.1667, 0.1772], ["N", 0.5, 0.5, 0.1772], ["N", 0.6667, 0.8333, 0.1772], ["N", 0.5, 0.0, 0.1772], ["N", 0.6667, 0.3333, 0.1772], ["N", 0.8333, 0.6667, 0.1772], ["N", 0.8333, 0.1667, 0.1772], ["Ga", 0.0, 0.5, 0.2183], ["Ga", 0.1667, 0.8333, 0.2183], ["Ga", 0.0, 0.0, 0.2183], ["Ga", 0.1667, 0.3333, 0.2183], ["Ga", 0.3333, 0.6667, 0.2183], ["Ga", 0.3333, 0.1667, 0.2183], ["Ga", 0.5, 0.5, 0.2183], ["Ga", 0.6667, 0.8333, 0.2183], ["Ga", 0.5, 0.0, 0.2183], ["Ga", 0.6667, 0.3333, 0.2183], ["Ga", 0.8333, 0.6667, 0.2183], ["Ga", 0.8333, 0.1667, 0.2183], ["N", 0.1667, 0.6667, 0.2317], ["N", 0.3333, 1.0, 0.2317], ["N", 0.1667, 0.1667, 0.2317], ["N", 0.3333, 0.5, 0.2317], ["N", 0.5, 0.8333, 0.2317], ["N", 0.5, 0.3333, 0.2317], ["N", 0.6667, 0.6667, 0.2317], ["N", 0.8333, 1.0, 0.2317], ["N", 0.6667, 0.1667, 0.2317], ["N", 0.8333, 0.5, 0.2317], ["N", 0.0, 0.8333, 0.2317], ["N", 1.0, 0.3333, 0.2317], ["H", 0.3333, 1.0, 0.2532], ["H", 0.1667, 0.1667, 0.2532], ["H", 0.3333, 0.5, 0.2532], ["H", 0.5, 0.8333, 0.2532], ["H", 0.6667, 0.6667, 0.2532], ["H", 0.6667, 0.1667, 0.2532], ["H", 0.8333, 0.5, 0.2532], ["H", 0.0, 0.8333, 0.2532], ["H", 1.0, 0.3333, 0.2532], ["O", 0.7266, 0.5828, 0.8706], ["Al", 0.2377, 0.466, 0.7657], ["Al", 0.3081, 0.0736, 0.8315], ["N", 0.9689, 0.8984, 0.7113], ["N", 0.711, 0.5947, 0.7185], ["Al", 0.5807, 0.594, 0.7455], ["Al", 0.3579, 0.25, 0.8868], ["Al", 0.7868, 0.581, 0.7842], ["O", 0.0205, 0.0266, 0.7584], ["O", 0.6517, 0.2896, 0.6275], ["N", 0.5703, 0.8164, 0.8149], ["O", 0.1652, 0.0641, 0.8125], ["O", 0.8926, 0.2137, 0.8658], ["Ge", 0.3244, 0.982, 0.6442], ["N", 0.2362, 0.0927, 0.9101], ["Al", 0.6977, 0.4399, 0.8927], ["O", 0.4451, 0.4406, 0.7247], ["Al", 0.0492, 0.2168, 0.881], ["Al", 0.8787, 0.6577, 0.8471], ["O", 0.2184, 0.4882, 0.7285], ["O", 0.9592, 0.3918, 0.8268], ["N", 0.1879, 0.8799, 0.7516], ["Al", 0.6638, 0.1433, 0.6409], ["O", 0.0388, 0.7844, 0.9031], ["Al", 0.6907, 0.0718, 0.9398], ["Al", 0.8591, 0.8683, 0.7488], ["O", 0.0602, 0.0555, 0.9622], ["O", 0.1674, 0.2719, 0.698], ["O", 0.8752, 0.0852, 0.6794], ["Al", 0.1009, 0.1463, 0.7875], ["O", 0.0731, 0.4363, 0.7757], ["O", 0.3146, 0.528, 0.9202], ["Al", 0.975, 0.196, 0.6463], ["N", 0.1397, 0.7015, 0.7918], ["O", 0.6257, 0.5751, 0.7816], ["Al", 0.9698, 0.4387, 0.7466], ["O", 0.852, 0.7009, 0.9608], ["O", 0.2786, 0.1388, 0.7247], ["O", 0.6417, 0.0197, 0.721], ["Ge", 0.2882, 0.8758, 0.7848], ["O", 0.6986, 0.1236, 0.8163], ["Al", 0.9529, 0.4259, 0.8631], ["Al", 0.2863, 0.4953, 0.8829], ["Al", 0.8656, 0.7117, 0.6976], ["O", 0.402, 0.8024, 0.7191], ["O", 0.73, 0.028, 0.9059], ["O", 0.5412, 0.3326, 0.6781], ["O", 0.198, 0.5619, 0.681], ["O", 0.3612, 0.9688, 0.679], ["O", 0.8395, 0.1209, 0.9624], ["O", 0.3254, 0.6578, 0.6282], ["Al", 0.4968, 0.9505, 0.6942], ["O", 0.8192, 0.162, 0.6263], ["O", 1.0, 0.3439, 0.6658], ["O", 0.0801, 0.6139, 0.7295], ["N", 0.5187, 0.3681, 0.9072], ["O", 0.773, 0.3505, 0.8755], ["O", 0.3511, 0.6937, 0.9608], ["O", 0.6771, 0.8085, 0.8714], ["Al", 0.5467, 0.8669, 0.7439], ["O", 0.5391, 0.8439, 0.6736], ["Al", 0.1256, 0.4466, 0.9269], ["O", 0.1036, 0.6161, 0.931], ["N", 0.4966, 0.9759, 0.6277], ["Al", 0.2057, 0.0388, 0.9464], ["O", 0.927, 0.4298, 0.9651], ["O", 0.2944, 0.8145, 0.9052], ["O", 0.0259, 0.2536, 0.9164], ["N", 0.3585, 0.1561, 0.6306], ["Al", 0.8711, 0.2011, 0.825], ["O", 0.4151, 0.5947, 0.768], ["O", 0.2284, 0.9377, 0.8624], ["N", 0.9715, 0.1263, 0.8128], ["O", 0.0265, 0.5471, 0.6278], ["O", 0.9263, 0.8218, 0.8364], ["Ge", 0.5685, 0.4867, 0.6961], ["Al", 0.7474, 0.7576, 0.9417], ["Al", 0.549, 0.9723, 0.8071], ["Ge", 0.091, 0.376, 0.6996], ["O", 0.9904, 0.0417, 0.6372], ["O", 0.8656, 0.8883, 0.921], ["Al", 0.1177, 0.6633, 0.8916], ["Ge", 0.5108, 0.316, 0.6423], ["O", 0.1341, 0.3475, 0.627], ["Al", 0.9959, 0.9985, 0.8327], ["O", 0.1321, 0.3483, 0.9619], ["O", 0.8296, 0.5283, 0.9207], ["O", 0.7292, 0.2344, 0.9247], ["N", 0.3905, 0.9941, 0.8122], ["N", 0.9966, 0.0289, 0.873], ["Al", 0.2679, 0.775, 0.9418], ["O", 0.5406, 0.5757, 0.6691], ["O", 0.6413, 0.3613, 0.9636], ["O", 0.5375, 0.0795, 0.8815], ["O", 0.8343, 0.6657, 0.6269], ["O", 0.2346, 0.3174, 0.8781], ["O", 0.8966, 0.7475, 0.766], ["O", 0.3537, 0.1866, 0.9624], ["Al", 0.99, 0.5191, 0.801], ["O", 0.6006, 0.6551, 0.9196], ["O", 0.4485, 0.5893, 0.8655], ["O", 0.995, 0.6103, 0.8632], ["Al", 0.5253, 0.7659, 0.8501], ["Al", 0.5704, 0.7084, 0.7882], ["O", 0.6289, 0.7762, 0.9636], ["Al", 0.2409, 0.6508, 0.7142], ["O", 0.8475, 0.5595, 0.8166], ["Al", 0.9809, 0.6945, 0.9366], ["O", 0.3946, 0.8028, 0.8582], ["O", 0.9585, 0.656, 0.6779], ["Al", 0.1382, 0.497, 0.6464], ["N", 0.1602, 0.8463, 0.6302], ["Al", 0.2734, 0.2909, 0.7279], ["Al", 0.7875, 0.3879, 0.9437], ["O", 0.6596, 0.138, 0.6773], ["Al", 0.7221, 0.1753, 0.8876], ["O", 0.2195, 0.2952, 0.7645], ["Al", 0.6791, 0.6655, 0.6452], ["O", 0.4691, 0.9067, 0.7713], ["Ge", 0.7894, 0.1527, 0.7022], ["N", 0.8834, 0.5079, 0.767], ["N", 0.167, 0.8541, 0.9575], ["O", 0.5568, 0.4759, 0.6239], ["Al", 0.814, 0.9393, 0.8912], ["O", 0.5355, 0.9978, 0.9593], ["Ge", 0.4867, 0.8063, 0.6401], ["Al", 0.6069, 0.6307, 0.8833], ["N", 0.1161, 0.4897, 0.8857], ["Ge", 0.3822, 0.9308, 0.876], ["Ge", 0.1319, 0.9863, 0.7341], ["Al", 0.4592, 0.621, 0.944], ["O", 0.8035, 0.7862, 0.6694], ["Ge", 0.0421, 0.7014, 0.7603], ["Al", 0.9971, 0.6846, 0.6434], ["N", 0.6647, 0.7979, 0.7521], ["O", 0.6191, 0.7719, 0.6248], ["Ge", 0.1079, 0.9592, 0.8885], ["N", 0.9244, 0.3002, 0.7202], ["Al", 0.49, 0.3458, 0.9452], ["Al", 0.9262, 0.9582, 0.676], ["O", 0.3876, 0.2134, 0.8533], ["O", 0.4682, 0.4815, 0.9628], ["Al", 0.0109, 0.176, 0.9489]]}, "definitions": "The barrier for holes is the channel's valence edge less the insulator's, and that for electrons is the insulator's conduction edge less the channel's. By our own rule, the glass's valence edge passes over one filled level for every 20 anions, which in oxides usually puts it 0.2 to 0.7 eV under the highest, and with nitrogen can put it further. Its conduction edge passes over up to as many empty levels that are spread over fewer than ten atoms.", "run_times": ["r²SCAN and HSE06 on the channel's crystal (4 atoms): 11 s on 16 vCPUs (Intel Xeon).", "melt, quench and vibrations of the glass with PET-MAD, 6 runs (125 atoms): 2,098 to 2,444 s each on 4 vCPUs (AMD EPYC).", "r²SCAN relaxation of the glass in the DFT code, 6 runs (125 atoms): 81 to 798 s each on 16 vCPUs (AMD EPYC, Intel Xeon).", "levels of the glass in the DFT code, once with HSE06 and twice with dielectric-dependent PBE0, 6 runs (125 atoms): 201 to 594 s each on 16 vCPUs (AMD EPYC, Intel Xeon).", "melt and quench of the insulator on the channel with PET-MAD, 10 runs (311 atoms): 897 to 3,128 s each on 16 vCPUs (AMD EPYC, Intel Xeon).", "r²SCAN relaxation of the stack in the DFT code, 10 runs (401 atoms): 257 to 1,066 s each on 16 vCPUs (AMD EPYC, Intel Xeon)."]}